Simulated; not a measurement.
{"formula": "Cs2Ni3VF12", "space_group": "R-3m", "property": "Bader charges", "method": {"name": "r²SCAN+U (U = 2.4 eV on Ni and 1 eV on V), with Bader's analysis of the density", "program": "our DFT code", "known_error": "In our tests on over 100 crystals, our DFT code's and VASP's mean charges of an element differed by 0.01 e in the median, and by about 0.3 e at most, in perchlorates, where our DFT code's match a calculation with all the electrons."}, "notes": ["Sites are numbered by element in the order of the structure's list, and are given only where an element's atoms differ by 0.05 e or more.", "A Bader charge is not an oxidation state: in a salt it's usually smaller, and in an alloy it also counts how the atoms share the space.", "Our own script averages the atoms' charges, and gives any maximum of the density on a bond between two like atoms of a non-metal or metalloid to those atoms.", "The remaining notes are on the crystal's structure and ground state.", "In our tests on five chlorides and bromides, the gap in r²SCAN with a U was up to 1.5 eV too narrow. We have tested no fluoride, whose gap may be several eV too narrow.", "r²SCAN+U can choose the wrong magnetic order, or give one to a crystal that really has none."], "caution": "The crystal's structure or ground state is in some doubt; see the notes after the results.", "values": {"mean_charges_e": {"Cs": 0.95, "Ni": 1.51, "V": 2.44, "F": -0.74}, "charges_of_unlike_sites_e": {"F1": -0.7, "F2": -0.78}, "mean_basin_volumes_Å3": {"Cs": 37.4, "Ni": 8.7, "V": 6.4, "F": 14.1}}, "structure": {"cell": {"a": 7.285, "c": 18.053}, "sites": [["Cs", "6c", 0, 0, 0.3851], ["Ni", "9d", 0.5, 0, 0.5], ["V", "3a", 0, 0, 0], ["F", "18h", 0.1218, 0.8782, 0.9435], ["F", "18h", 0.1304, 0.8696, 0.1922]], "relaxed_in": "r²SCAN+U (U = 2.4 eV on Ni and 1 eV on V)", "starting_structure": "a calculated one from the Alexandria database"}, "ground_state": {"method": "r²SCAN+U", "program": "our DFT code", "energy_above_hull_meV_per_atom": 33, "magnetic_order": "ferrimagnetic", "kind_of_order_is_decided_in_this_method": false}, "notes_on_the_results": {"notes": ["The remaining notes are on the crystal's structure and ground state.", "The magnetic order is undecided, since the lowest states are too close to rank with confidence."]}, "run_times": {"this_property": ["Our DFT code, r²SCAN+U single point with Bader charges (18 atoms, 200 k-points, spin-polarised): 99 s on 16 vCPUs (Intel Xeon)."]}}